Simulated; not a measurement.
{"formula": "VRhIrPt", "space_group": "Pmmm", "property": "orbital make-up of the electronic states", "method": {"name": "r²SCAN, with Löwdin's projections of the states", "program": "our DFT code", "known_error": "In our tests on 61 crystals, our DFT code and VASP agreed within 0.05 eV on a centre and 1 point on a share nine times in ten, but another choice of orbitals often changes a share by 10 to 60% of itself, and typically moves a centre by 0.1 eV, or by 0.3 for an early metal's d and 0.7 for a metal's p."}, "notes": ["Our DFT code projects the states on free atoms' orbitals, made orthogonal by Löwdin's method, and our own script averages over energy, so counts and shares are approximate.", "A shell's centre is the mean energy of the middle 80% of its filled states, over all its element's atoms, and its marks are the means around their 10% and 90% points. Its count includes its share of the bonds, so a formally empty shell has one too.", "Energies are from the Fermi level, and states are counted down to −12 eV, or −17 for V 3d. A shell may have gaps between its marks, so its centre is a mean and needn't be a level. Weight in a distant band can pull a mark far out, and the centre too.", "Densities of states are of both spins, and are converged to about 5%, except beside narrow peaks and in dips. Those at the Fermi level are averaged over about 0.1 eV, so beside a steep edge they take in its tail.", "The rest of the states lies in shells that aren't named, such as most elements' outer s, or in no orbital, as between the atoms. Most metals' empty p shells aren't projected on, so their neighbours' counts and shares take in part of that weight.", "These states are calculated without spin–orbit coupling, which would split Ir 5d and Pt 5d.", "The remaining notes are on the crystal's structure and ground state.", "r²SCAN can give a metal moments that are too large, or that the real one lacks, and can choose the wrong order."], "caution": "The crystal's structure or ground state is in some doubt; see the notes after the results.", "values": {"filled_shells": {"V 3d": {"electrons_per_atom": 3.8, "centre_eV": -2.52, "lower_mark_eV": -5.8, "upper_mark_eV": -0.4}, "Rh 4d": {"electrons_per_atom": 8.2, "centre_eV": -3.29, "lower_mark_eV": -6.0, "upper_mark_eV": -1.1}, "Ir 5d": {"electrons_per_atom": 7.9, "centre_eV": -3.55, "lower_mark_eV": -6.2, "upper_mark_eV": -1.1}, "Pt 5d": {"electrons_per_atom": 8.8, "centre_eV": -4.47, "lower_mark_eV": -6.4, "upper_mark_eV": -1.7}}, "states_at_the_fermi_level_per_eV_per_atom": 0.75, "mean_states_per_eV_per_atom_in_ranges_from_the_fermi_level": {"−1.5 to 0 eV": 0.82, "−0.3 to 0 eV": 0.73, "0 to 0.3 eV": 0.87, "0 to 1.5 eV": 1.22}, "shares_at_the_fermi_level_percent": {"V 3d": 42, "Rh 4d": 21, "Ir 5d": 19, "Pt 5d": 13, "the rest": 5}, "states_at_the_fermi_level_per_eV_per_atom_of_its_element": {"V 3d": 1.26, "Rh 4d": 0.63, "Ir 5d": 0.58, "Pt 5d": 0.4}}, "structure": {"cell": {"a": 3.77, "b": 3.82, "c": 3.881}, "sites": [["V", "1a", 0, 0, 0], ["Rh", "1d", 0.5, 0, 0.5], ["Ir", "1f", 0.5, 0.5, 0], ["Pt", "1g", 0, 0.5, 0.5]], "relaxed_in": "r²SCAN", "starting_structure": "a calculated one from the Alexandria database"}, "ground_state": {"method": "r²SCAN", "program": "our DFT code", "energy_above_hull_meV_per_atom": 24, "magnetic_order": "ferromagnetic", "kind_of_order_is_decided_in_this_method": false}, "notes_on_the_results": {"notes": ["Within 1.5 eV of the Fermi level the density of states, per eV and atom and averaged over about 0.1 eV, is highest (1.85) at +1.20 eV. Within 1.5 eV of the Fermi level it is lowest (0.53) at −0.45 eV.", "The remaining notes are on the crystal's structure and ground state.", "The magnetic order is undecided, since the lowest states are too close to rank with confidence."]}, "run_times": {"this_property": ["Our DFT code, r²SCAN single point with density of states (4 atoms, 810 k-points, 17×17×17 k-mesh for the density of states, spin-polarised): 31 s on 16 vCPUs (AMD EPYC)."]}}